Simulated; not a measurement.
{"formula": "La2Rh3GaGe4", "space_group": "P-4m2", "property": "electric field gradients and quadrupole couplings", "method": {"name": "r²SCAN", "program": "dft", "known_error": "In our tests on 74 crystals, 83 quadrupole couplings of various elements lay typically 10% from the measured ones, and within 25% four times in five, though small ones can be far off."}, "notes": ["The gradients are for atoms at rest. Vzz is the tensor's principal value of largest size. A coupling is the size of eQVzz/h, for the isotope's tabulated quadrupole moment Q (Stone, IAEA, INDC(NDS)-0833, 2021). A site's number counts its element's sites in the structure's order."], "caution": "Some of these results are doubtful; see the notes after them.", "structure": {"cell": {"a": 4.31, "c": 10.23}, "sites": [["La", "2g", 0, 0.5, 0.2563], ["Rh", "1a", 0, 0, 0], ["Rh", "2g", 0, 0.5, 0.6199], ["Ga", "1b", 0.5, 0.5, 0], ["Ge", "1c", 0.5, 0.5, 0.5], ["Ge", "1d", 0, 0, 0.5], ["Ge", "2g", 0, 0.5, 0.8594]], "relaxed_in": "r²SCAN", "starting_structure": "a calculated one from the Alexandria database"}, "values": {"sites": {"La": {"Vzz_1e21_V_per_m2": 4.81, "asymmetry": 0.88, "isotope": "139La", "quadrupole_coupling_size_MHz": 23.9, "highest_NQR_line_MHz": 4.7}, "Rh1": {"Vzz_1e21_V_per_m2": -1.58, "asymmetry": 0.0}, "Rh2": {"Vzz_1e21_V_per_m2": 1.48, "asymmetry": 0.79}, "Ga": {"Vzz_1e21_V_per_m2": -4.7, "asymmetry": 0.0, "Vzz_axis": "along c", "isotope": "69Ga", "quadrupole_coupling_size_MHz": 19.4, "highest_NQR_line_MHz": 9.71}, "Ge1": {"Vzz_1e21_V_per_m2": -6.62, "asymmetry": 0.0, "isotope": "73Ge", "quadrupole_coupling_size_MHz": 31.4, "highest_NQR_line_MHz": 5.23}, "Ge2": {"Vzz_1e21_V_per_m2": -5.62, "asymmetry": 0.0, "isotope": "73Ge", "quadrupole_coupling_size_MHz": 26.6, "highest_NQR_line_MHz": 4.44}, "Ge3": {"Vzz_1e21_V_per_m2": 5.13, "asymmetry": 0.56, "isotope": "73Ge", "quadrupole_coupling_size_MHz": 24.3, "highest_NQR_line_MHz": 3.95}}}, "ground_state": {"method": "r²SCAN", "program": "dft", "energy_above_hull_meV_per_atom": 57, "magnetic_order": "none"}, "notes_on_the_results": {"notes": ["By Löwdin's projections, Ga's p orbital along the axis of Vzz holds 0.77 electrons, and the two across it 0.71 each on average. These counts move charge from anions to cations, so they compare only between sites with like neighbours, and to about 0.03 electron. In our tests an imbalance of under 0.2 electron followed the gradient poorly.", "At La, Rh1, Rh2, Ge1, Ge2 and Ge3, a coarser mesh of k-points may change the gradient by up to a quarter, or by 0.04 × 10²¹ V/m² where it is small.", "Where the asymmetry is near 1, Vzz's sign and axis say little."]}, "run_times": {"this_property": ["r²SCAN single point with electric field gradients (10 atoms, 2,048 k-points): 31 s on 16 vCPUs (AMD EPYC).", "r²SCAN single point with electric field gradients (10 atoms, 968 k-points): 55 s on 4 vCPUs (AMD EPYC).", "r²SCAN single point (10 atoms, 486 k-points): 46 s on 4 vCPUs (AMD EPYC).", "Together these used 15 vCPU-minutes."]}}